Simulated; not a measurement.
{"formula": "Zn2Ga2O5", "space_group": "R3m", "property": "refractive index and optical absorption", "method": {"name": "r²SCAN by independent particles, moved to HSE06's gap, without excitons, local fields, phonons or spin–orbit coupling", "program": "dft", "known_error": "In our tests on 54 crystals with direct gaps over 1.2 eV, it missed the refractive index measured below the gap by 3% on average, while Abbe numbers were about a quarter too high, and absorption near the edge was often only half the measured."}, "notes": ["The onsets share the error of HSE06's gap. In our tests on 31 oxides and halides of Zn, Cd, Ga, In, Ge, Sn or Sb, HSE06's gap was nearly always narrower than the measured one, by 0.55 eV on average.", "The remaining notes are on the crystal's structure and ground state.", "The gap of an oxide of Zn, Cd, In or tetravalent Sn in r²SCAN is often half the real one."], "structure": {"cell": {"a": 3.176, "c": 33.636}, "sites": [["Zn", "3a", 0, 0, 0], ["Zn", "3a", 0, 0, 0.1598], ["Ga", "3a", 0, 0, 0.4133], ["Ga", "3a", 0, 0, 0.5798], ["O", "3a", 0, 0, 0.08], ["O", "3a", 0, 0, 0.2183], ["O", "3a", 0, 0, 0.3538], ["O", "3a", 0, 0, 0.4728], ["O", "3a", 0, 0, 0.9415]], "relaxed_in": "r²SCAN", "starting_structure": "a calculated one from the Alexandria database"}, "values": {"refractive_index_at_long_wavelengths": 1.91, "electronic_permittivity": 3.64, "refractive_index_at_589_nm": 1.96, "refractive_index_at_589_nm_by_polarisation": {"across c": 1.96, "along c": 1.95}, "birefringence_at_long_wavelengths": 0.012, "birefringence_at_589_nm": 0.009, "abbe_number": 23, "onset_of_direct_absorption_at_1_per_μm_eV": 3.06, "onset_above_band_gap_eV": 0.05, "onset_of_direct_absorption_at_10_per_μm_eV": 4.65, "direct_absorption_at_589_nm_per_μm": 0, "efficiency_of_an_ideal_solar_cell_0.5_μm_thick_by_direct_absorption_percent": 3.7}, "ground_state": {"method": "r²SCAN", "program": "dft", "energy_above_hull_meV_per_atom": 89, "magnetic_order": "none"}, "notes_on_the_results": {"notes": ["Every transition is moved up by 1.28 eV, which makes the least direct gap 3.01 eV, as in HSE06. That is also its band gap.", "The transition across r²SCAN's least direct gap, at Γ, is allowed: its Kane energy 2|p|²/m is 1.75 eV, as a mean over polarisations (2.6 across c and 0.00 along c). That is summed over the 4 transitions within about 0.03 eV of the lowest.", "Some polarisation reaches 1 per μm at 3.04 eV, and at 3.48 eV all of them do, a spread of 0.44 eV. By axis, it is first reached at 3.04 eV across c and 3.48 eV along c.", "Sunlight (AM1.5G) offers 1.8 mA/cm² above the band gap of 3.01 eV, of which a film 500 nm thick on a mirror, with no reflection at its front, absorbs 1.5. With only the radiative loss of a perfect absorber with that gap, a film's efficiency would be 3.7%."]}, "run_times": {"this_property": ["HSE06 single point (9 atoms, 98 k-points): 16 s on 16 vCPUs (AMD EPYC).", "r²SCAN single point with independent-particle optics, 2 runs (9 atoms, 196 k-points): 10 s (1 k-point for the optics, 13 empty bands) and 1.8 min (24 empty bands) on 4 vCPUs (AMD EPYC).", "Together these used 12 vCPU-minutes."]}}